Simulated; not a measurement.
{"formula": "Cs2Mg2BiP", "space_group": "P4mm", "property": "effective masses", "method": {"name": "r²SCAN+rVV10 without spin–orbit coupling or phonons, as the bare bands' conductivity masses, averaged over each edge's carriers at 300 K", "program": "The DFT code and BoltzTraP2 26.3.1", "known_error": "Without spin–orbit coupling, masses in compounds of Tl, Pb, Bi, Po or At can be far off, and in our tests on two lead chalcogenides were about four times the measured ones or more."}, "notes": ["A carrier's mass is the harmonic mean over directions.", "The distance to the next band is the least at one k-point, among the states within 0.1 eV of the edge.", "Spin–orbit coupling on its heavy atoms can change the masses markedly.", "Spin–orbit coupling splits a degenerate valence top, and can make the holes' density-of-states mass lighter.", "The remaining notes are on the crystal's structure and ground state.", "Without spin–orbit coupling, the gap in r²SCAN+rVV10 of a compound of Pb, Bi or Po can be far wider than the real one, as it is in PbTe and Bi₂Te₃.", "With spin–orbit coupling a gap in r²SCAN+rVV10 is usually too narrow, so it needn't be nearer the real one than the gap without."], "structure": {"cell": {"a": 4.736, "c": 8.729}, "sites": [["Cs", "1a", 0, 0, 0], ["Cs", "1b", 0.5, 0.5, 0.2756], ["Mg", "2c", 0.5, 0, 0.663], ["Bi", "1a", 0, 0, 0.466], ["P", "1b", 0.5, 0.5, 0.8147]], "relaxed_in": "r²SCAN+rVV10", "starting_structure": "a calculated one from the Open Quantum Materials Database"}, "values": {"electron_mass_mₑ": 0.42, "electron_masses_by_direction_mₑ": {"in the ab plane": 0.31, "along c": 1.3}, "electron_density_of_states_mass_mₑ": 0.48, "effective_density_of_conduction_states_at_300_K_per_cm3": 8.4e+18, "conduction_bottom_at": "Γ", "distance_to_the_next_conduction_band_eV": 0.22, "hole_mass_mₑ": 0.59, "hole_masses_by_direction_mₑ": {"in the ab plane": 0.41, "along c": 4.4}, "hole_density_of_states_mass_mₑ": 2.0, "effective_density_of_valence_states_at_300_K_per_cm3": 7e+19, "valence_top_at": "Z", "distance_to_the_next_valence_band_eV": 0.0}, "ground_state": {"method": "r²SCAN+rVV10", "program": "dft", "energy_above_hull_meV_per_atom": 43, "magnetic_order": "none"}, "notes_on_the_results": {"notes": ["Two bands meet at the valence top, to within 5 meV."]}, "run_times": {"this_property": ["r²SCAN+rVV10 single point with band energies, 3 runs (6 atoms, 75 k-points): from 6 s (bands at 1 k-point) to 16 s (bands at 121 k-points) on 4 vCPUs (Intel Xeon), summing to 37 s.", "r²SCAN+rVV10 single point with band energies, 4 runs (6 atoms, 75 k-points): from 6 s (bands at 245 k-points) to 16 s (bands at 320 k-points) on 16 vCPUs (Intel Xeon), summing to 47 s.", "BoltzTraP2, band interpolation and Boltzmann transport (6 atoms, 4 bands, 636 irreducible k-points): 16 s on 4 vCPUs (Intel Xeon).", "Together these used 16 vCPU-minutes."]}}